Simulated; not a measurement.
{"formula": "CoRhPt", "space_group": "I4mm", "property": "electric field gradients and quadrupole couplings", "method": {"name": "r²SCAN", "program": "dft", "known_error": "These runs use the DFT code's usual PAW data, as the ground state did."}, "notes": ["The gradients are for atoms at rest. Vzz is the tensor's principal value of largest size. A coupling is the size of eQVzz/h, for the isotope's tabulated quadrupole moment Q (Stone, IAEA, INDC(NDS)-0833, 2021).", "Spin–orbit coupling is left out, which can move the gradients at and beside Pt. In our tests it moved some heavy elements' by next to nothing, and Bi's in Bi₂Se₃ by over half.", "We haven't compared a gradient at Pt with measurement, so the known error doesn't cover it.", "The gradients are those of the magnetic state, whose order, uneven filling of the orbitals or slight distortion can give a site a gradient or an asymmetry that the structure's symmetry forbids. Where it makes a site's atoms differ, the largest is given. An NQR line leaves out the hyperfine field of that order, which would split it.", "The remaining notes are on the crystal's structure and ground state.", "r²SCAN puts the magnetic metals Cr, Fe and Co too low in energy beside many of their compounds, so one that has been made can seem unstable, most of all where that element is among its competing phases.", "The magnetic orders were compared without spin–orbit coupling, which is strong on Rh, and can change which is lowest.", "r²SCAN can give a metal moments that are too large, or that the real one lacks, and can choose the wrong order."], "caution": "Some of these results are doubtful; see the notes after them.", "structure": {"cell": {"a": 2.705, "c": 11.132}, "sites": [["Co", "2a", 0, 0, 0], ["Rh", "2a", 0, 0, 0.3479], ["Pt", "2a", 0, 0, 0.6635]], "relaxed_in": "r²SCAN", "starting_structure": "a calculated one from the Alexandria database"}, "values": {"sites": {"Co": {"Vzz_1e21_V_per_m2": 3.74, "asymmetry": 0.0, "isotope": "59Co", "quadrupole_coupling_size_MHz": 38.0, "highest_NQR_line_MHz": 8.15}, "Rh": {"Vzz_1e21_V_per_m2": 0.15, "asymmetry": 0.0}, "Pt": {"Vzz_1e21_V_per_m2": 5.89, "asymmetry": 0.0, "Vzz_axis": "along c"}}}, "ground_state": {"method": "r²SCAN", "program": "dft", "energy_above_hull_meV_per_atom": 21, "magnetic_order": "ferromagnetic"}, "notes_on_the_results": {"notes": ["By Löwdin's projections in the DFT code, Pt's d orbitals hold 9.00 electrons, and dxy + dx²−y² − (dxz + dyz)/2 − dz² is −0.06, with z along the axis of Vzz. These counts move charge from anions to cations, so they compare only between sites with like neighbours, and to about 0.03 electron. A positive imbalance makes Vzz more positive, but uneven p orbitals, which aren't counted, often outweigh it.", "The gradient at Pt is what is left of large parts that cancel.", "At Co and Rh, a coarser mesh of k-points may change the gradient by up to a quarter, or by 0.04 × 10²¹ V/m² where it is small."]}, "run_times": {"this_property": ["r²SCAN single point with electric field gradients (3 atoms, 24,696 k-points, spin-polarised): 81 s on 16 vCPUs (Intel Xeon).", "r²SCAN single point with electric field gradients on a coarser k-mesh as a check (3 atoms, 10,800 k-points, spin-polarised): 2.2 min on 4 vCPUs (Intel Xeon).", "r²SCAN single point (3 atoms, 5,400 k-points, spin-polarised): 2.1 min on 4 vCPUs (AMD EPYC).", "Together these used 39 vCPU-minutes."]}}